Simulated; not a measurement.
{"formula": "Na3SbS4", "space_group": "P-42_1c", "property": "the optical frequencies, with the atoms that move in each", "method": {"name": "lattice dynamics at Γ, starting from the crystal as relaxed in r²SCAN0", "program": "our DFT code", "run_in": "r²SCAN0", "as_run": ["Our DFT code calculated the vibrations at Γ by perturbation theory in r²SCAN0, for the relaxed crystal. The force constants come from a coarser k-mesh than usual, and are corrected by the change that r²SCAN shows between the two."], "in_general": "The harmonic frequencies at the zone centre of the primitive cell are calculated in the ground state's own method and magnetic order, for a metal or an insulator. They leave out the longitudinal shift, anharmonicity and the rest of the zone, so they can't show that a crystal is stable. Against 15 or more crystals' measurements, r²SCAN's and HSE06's highest frequency was typically 2 or 3% off, more if soft. Our DFT code gives the force constants, or VASP the forces on displaced atoms, from which our own scripts take them. The scripts impose the crystal's symmetry and the acoustic sum rule, and find the modes."}, "notes": ["Our DFT code calculated the vibrations at Γ by perturbation theory in r²SCAN0, for the relaxed crystal. The force constants come from a coarser k-mesh than usual, and are corrected by the change that r²SCAN shows between the two."], "structure": {"cell": {"a": 7.119, "c": 7.327}, "sites": [["Na", "2a", 0, 0, 0], ["Na", "4d", 0, 0.5, 0.0818], ["Sb", "2b", 0, 0, 0.5], ["S", "8e", 0.1689, 0.209, 0.3201]], "relaxed_in": "r²SCAN0", "starting_structure": "a measured one from the Crystallography Open Database"}, "values": {"lowest_optical_vibration_at_Γ_in_cm⁻¹": 27, "highest_vibration_at_Γ_without_the_longitudinal_shift_in_cm⁻¹": 412}, "notes_on_the_results": {"notes": ["Optical vibrations at Γ in cm⁻¹, each with the element that has the largest share of its kinetic energy: 27 (×2, 57% Na), 58 (×2, 84% Na), 73 (84% Na), 73 (94% Na), 78 (56% Sb), 78 (×2, 46% Sb), 91 (×2, 53% S), 115 (×2, 82% S), 116 (95% S), 126 (51% Na), 130 (×2, 86% Na), 135 (90% Na), 139 (90% Na), 142 (×2, 91% Na), 143 (61% S), 144 (66% Na), 159 (99% S), 164 (×2, 52% Na), 168 (74% S), 179 (×2, 84% Na), 180 (89% S), 185 (90% S), 197 (75% S), 201 (×2, 61% S), 202 (95% S), 218 (×2, 71% S), 383 (100% S), 386 (100% S), 398 (78% S), 400 (×2, 78% S), 410 (73% S), 412 (×2, 73% S). In a polar crystal these are the transverse frequencies.", "Each element's frequency in cm⁻¹, if one of its atoms moved in every primitive cell, all in step, with the other atoms held, as a root mean square over sites and directions: Na 132, Sb 220 and S 245. The root mean square of all the frequencies at Γ, with the three acoustic ones as zero, is 206 cm⁻¹."]}, "run_times": {"this_calculation": ["Our DFT code, r²SCAN0 DFPT Γ-point phonons with their ground state (16 atoms, 3×3×3 k-mesh): 24 min on 32 vCPUs (Intel Xeon).", "Our DFT code, r²SCAN DFPT Γ-point phonons with their ground state, 2 runs (16 atoms): 31 s (3×3×3 k-mesh) and 59 s (48 k-points) on 16 vCPUs.", "Together these used 13 vCPU-hours."]}}